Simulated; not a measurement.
{"formula": "Ba2V5O8(PO4)4", "space_group": "Cm", "property": "Bader charges", "method": {"name": "r²SCAN+U (U = 1 eV on V), with Bader's analysis of the density", "program": "our DFT code", "known_error": "In our tests on over 100 crystals, our DFT code's and VASP's mean charges of an element differed by 0.01 e in the median, and by about 0.3 e at most, in perchlorates, where our DFT code's match a calculation with all the electrons."}, "notes": ["Sites are numbered by element in the order of the structure's list, and are given only where an element's atoms differ by 0.05 e or more.", "A Bader charge is not an oxidation state: in a salt it's usually smaller, and in an alloy it also counts how the atoms share the space.", "Our own script averages the atoms' charges, and gives any maximum of the density on a bond between two like atoms of a non-metal or metalloid to those atoms.", "The remaining notes are on the crystal's structure and ground state.", "r²SCAN+U can choose the wrong magnetic order, or give one to a crystal that really has none.", "A U can give moments to a compound with one d electron that really has none, as it does the metal SrVO₃, and VO₂, whose ions really pair."], "caution": "The crystal's structure or ground state is in some doubt; see the notes after the results.", "values": {"mean_charges_e": {"Ba": 1.72, "V": 2.3, "P": 3.89, "O": -1.27}, "charges_of_unlike_sites_e": {"V1": 2.28, "V2": 2.25, "V3": 2.31, "V4": 2.36, "V5": 2.21, "V6": 2.35, "O1": -0.95, "O2": -0.88, "O3": -0.89, "O4": -0.86, "O5": -1.49, "O6": -1.44, "O7": -1.55, "O8": -1.49, "O9": -1.56, "O10": -1.46, "O11": -1.44, "O12": -1.44, "O13": -1.46, "O14": -1.51, "O15": -1.47, "O16": -0.8, "O17": -0.62, "O18": -1.04, "O19": -1.03, "O20": -0.85, "O21": -0.77, "O22": -1.49, "O23": -1.46, "O24": -1.44, "O25": -1.5, "O26": -1.43}, "mean_basin_volumes_Å3": {"Ba": 24.4, "V": 7.3, "P": 2.8, "O": 16.1}}, "structure": {"cell": {"a": 12.336, "b": 23.038, "c": 7.667, "beta": 113.87}, "sites": [["Ba", "2a", -0.0013, 0, 0.0001], ["Ba", "2a", 0.1482, 0, 0.5806], ["Ba", "4b", 0.0461, 0.2517, 0.5362], ["V", "2a", 0.3501, 0, 0.2072], ["V", "2a", 0.6929, 0, 0.8264], ["V", "4b", 0.226, 0.1884, 0.2724], ["V", "4b", 0.2415, 0.3616, 0.3308], ["V", "4b", 0.3383, 0.1444, 0.7345], ["V", "4b", 0.3559, 0.3177, 0.7991], ["P", "4b", 0.1116, 0.1325, 0.854], ["P", "4b", 0.1183, 0.37, 0.8495], ["P", "4b", 0.4533, 0.128, 0.219], ["P", "4b", 0.472, 0.3683, 0.2219], ["O", "2a", 0.2401, 0, 0.2743], ["O", "2a", 0.2939, 0, 0.9782], ["O", "2a", 0.779, 0, 0.714], ["O", "2a", 0.7828, 0, 0.0473], ["O", "4b", 0.0007, 0.3373, 0.7607], ["O", "4b", 0.0094, 0.1785, 0.8023], ["O", "4b", 0.0212, 0.0732, 0.2969], ["O", "4b", 0.0672, 0.1798, 0.2688], ["O", "4b", 0.0655, 0.0731, 0.7813], ["O", "4b", 0.0829, 0.3507, 0.321], ["O", "4b", 0.1032, 0.4324, 0.7716], ["O", "4b", 0.1702, 0.3724, 0.0657], ["O", "4b", 0.1775, 0.1313, 0.0736], ["O", "4b", 0.1871, 0.1597, 0.757], ["O", "4b", 0.1987, 0.3351, 0.7782], ["O", "4b", 0.2104, 0.253, 0.1927], ["O", "4b", 0.2682, 0.4249, 0.4051], ["O", "4b", 0.2833, 0.194, 0.5181], ["O", "4b", 0.2941, 0.3165, 0.5463], ["O", "4b", 0.3164, 0.0819, 0.6386], ["O", "4b", 0.3619, 0.2528, 0.8708], ["O", "4b", 0.3859, 0.1719, 0.2903], ["O", "4b", 0.3878, 0.3425, 0.307], ["O", "4b", 0.4061, 0.373, -0.0004], ["O", "4b", 0.411, 0.1276, 0.0058], ["O", "4b", 0.442, 0.0664, 0.2912]], "relaxed_in": "r²SCAN+U (U = 1 eV on V)", "starting_structure": "a calculated one from the Materials Project"}, "ground_state": {"method": "r²SCAN+U", "program": "our DFT code", "energy_above_hull_meV_per_atom": 12, "magnetic_order": "ferromagnetic", "kind_of_order_is_decided_in_this_method": false}, "notes_on_the_results": {"notes": ["The basins leave out 3% of the cell, where the density is under 0.001 electrons per bohr³.", "The remaining notes are on the crystal's structure and ground state.", "The magnetic order is undecided, since the lowest states are too close to rank with confidence."]}, "run_times": {"this_property": ["Our DFT code, r²SCAN+U single point with Bader charges (70 atoms, 45 k-points, spin-polarised): 5.9 min on 16 vCPUs (AMD EPYC)."]}}